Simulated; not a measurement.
{"material": "amorphous SiO₂/largely crystalline HfO₂ with an oxide layer of 75% Sc and 25% Ge", "family": "dipole layers between amorphous silica and largely crystalline hafnia", "design": {"dopant": "Ge", "codopant": "Sc", "share": 75}, "added_cations_1e14_per_cm2": {"Ge": 1.81, "Sc": 5.44}, "method": "Learned potentials made this structure. NEP89 quenched the two films, and PET-MAD relaxed them, and then, with every mass set to 25 u, melted the middle of the stack at 5000 K, held it at 3200 K for 4.5 ps, cooled it to 1400 K in 9 ps and then to 100 K, and relaxed it. r²SCAN at 500 eV (PAW, Γ point, dipole correction) then relaxed it for up to 12 steps, towards 0.12 eV/Å. Atoms tagged 0 stayed where the potentials put them, and those tagged 2 moved as one body. The undoped stacks' and crystalline oxides' values were calculated beforehand in the DFT code, with the same PAW files. A threshold shift is the vacuum step of a blank, which is the same stack with a layer of HfO₂, less this stack's.", "check_against_measurements": "This method missed its check: for six elements, differences between mean shifts were 0.32 V off, where 0.25 was allowed and predicting no change gives 0.44. That supports a large change's direction, and not its size. The other quantities are unchecked. No measured shift was compared for Ge. Measured with Sc alone, in other stacks: −0.05 V for a whole film of its oxide, with fixed charge taken out (Adachi et al., ECS Transactions 11(4), 157, 2007).", "limits": "There is no silicon channel, gate metal or fixed charge, and the layer was put at the interface by hand. The potentials have no explicit long-range electrostatics. PET-MAD's energies favour large dipoles more than r²SCAN's do, so it probably exaggerates differences between layers. The slab's free faces can set its gap. The melt's height is fixed by an assumed volume for each oxide, which the added thickness mostly repeats.", "note": "This is one small glass. Its step scatters from glass to glass by 0.6 to 1.2 V, depending on the layer, so only the mean of many is a prediction. A state's shares are as the DFT code divides it among the atoms, and another division would give other shares.", "zero_of_the_shifts": "The blank only adds HfO₂ to HfO₂, which should shift nothing, yet its vacuum step lies 0.26 ± 0.05 V from that of the stack with no layer, for an unknown cause. So the zero of these shifts is unsure by about that much, and those from the blank were mostly more negative than the measured ones. This layer's mean shift is negative from the blank and positive from the stack with no layer, so the calculation doesn't show which way it moves a threshold.", "threshold_shift_of_all_cells_V": {"mean": -0.05, "standard_error": 0.074, "cells": 128, "mean_from_the_stack_with_no_layer": 0.215}, "r2SCAN": {"vacuum_step_hafnia_less_silica_eV": -1.04, "slab_gap_eV": 4.542, "highest_filled_state_shares": {"O": 0.95, "Si": 0.0, "Hf": 0.04, "Sc": 0.0, "Ge": 0.0}, "lowest_empty_state_shares": {"O": 0.39, "Si": 0.0, "Hf": 0.6, "Sc": 0.01, "Ge": 0.0}, "threshold_shift_V": 0.266, "largest_force_left_eV_per_angstrom": 0.061, "dopants": {"Ge": {"effective_coordination_number": 3.96, "oxygen_bond_angstrom": 1.758, "share_of_its_oxygens_on_Si": 0.38, "share_of_its_oxygens_on_Hf": 0.38}, "Sc": {"effective_coordination_number": 4.55, "oxygen_bond_angstrom": 2.072, "share_of_its_oxygens_on_Si": 0.5, "share_of_its_oxygens_on_Hf": 0.41}}, "Si_O_Si_bridges": 41, "oxygens_on_one_Si": 14, "O_O_bonds": 0}, "structure_from_the_learned_potentials": {"cell_angstrom": [10.5, 10.5, 29.0], "elements": "O O O O O O Si O O O O Si O Si O O O O O O Si Si O O O Si O O Si Si O O Si O O O Si Si O O O Si O Si O Si O O O O O Si Si Si O O Si Si O Si O Si O Si O O O Si O O O Si O O O Hf O O O Hf Hf Hf O O O Hf Hf O O O O O O O O O O O Hf O O Hf O Hf O Hf O O Hf Hf O O Hf O O Hf Hf Hf O O O O O Hf Hf Hf O O O O O O Hf O O O Hf Hf O O Hf Hf O O O O Sc O Ge O Sc Sc O O Sc O Sc O O Sc Ge O O O O", "tags": "100011010110110101000100011010111101001101001011100110001101101100100010121122221211212212122221111112212112212121122112222121111212211211122212111111111111111111111", "positions_angstrom": [[5.001, 4.528, 11.837], [0.661, 9.747, 8.305], [6.392, 0.08, 6.041], [7.056, 6.276, 7.93], [9.423, 1.394, 12.047], [6.609, 4.392, 9.827], [3.548, 4.322, 8.552], [1.391, 0.645, 13.244], [1.014, 5.761, 5.682], [4.717, 7.131, 11.754], [7.886, 6.1, 16.407], [2.032, 4.522, 5.981], [7.675, 4.437, 12.379], [7.546, 9.03, 9.826], [0.21, 8.219, 6.187], [8.748, 2.13, 9.6], [8.786, 9.761, 7.03], [3.701, 5.451, 9.704], [6.623, 9.384, 8.455], [3.448, 2.837, 9.2], [7.683, 5.137, 8.861], [6.115, 7.785, 12.386], [4.848, 4.446, 7.583], [6.923, 8.059, 6.105], [3.56, 4.6, 5.33], [9.78, 6.884, 9.447], [2.468, 1.51, 18.038], [0.083, 6.417, 8.094], [1.648, 10.033, 9.618], [8.781, 2.547, 8.055], [8.962, 8.3, 9.38], [3.16, 4.508, 14.028], [0.257, 7.141, 14.174], [5.904, 9.077, 13.307], [0.452, 0.403, 5.927], [0.943, 0.57, 10.635], [10.4, 6.648, 6.484], [6.131, 1.59, 6.608], [1.053, 2.936, 11.985], [0.361, 6.742, 10.606], [1.228, 3.154, 5.532], [2.793, 3.513, 15.289], [7.602, 1.926, 7.167], [0.953, 1.858, 6.494], [2.472, 6.121, 11.851], [5.069, 4.354, 5.976], [8.706, 5.789, 9.896], [6.916, 8.067, 10.982], [6.828, 2.268, 11.375], [2.431, 1.623, 7.103], [10.278, 2.245, 7.548], [0.583, 1.388, 12.011], [8.195, 1.44, 10.959], [3.51, 1.493, 8.295], [5.62, 2.829, 5.656], [5.017, 1.381, 7.761], [8.586, 7.574, 16.344], [6.55, 3.9, 11.393], [8.871, 6.285, 5.997], [4.045, 5.758, 11.248], [2.031, 8.683, 10.513], [7.275, 6.494, 6.339], [9.437, 7.707, 14.953], [1.471, 7.483, 11.464], [2.263, 4.556, 7.593], [8.531, 4.134, 7.923], [7.805, 10.428, 10.574], [10.399, 9.663, 6.86], [6.222, 5.468, 5.584], [3.064, 0.186, 9.104], [0.782, 7.982, 12.838], [7.186, 9.444, 6.92], [9.27, 10.275, 18.154], [3.973, 10.296, 23.658], [2.391, 9.42, 17.813], [9.31, 8.556, 19.547], [9.21, 2.649, 21.657], [7.47, 7.856, 23.613], [7.475, 10.298, 23.661], [5.721, 3.897, 23.241], [5.834, 2.725, 19.507], [7.472, 1.238, 22.136], [7.913, 2.141, 17.684], [7.479, 1.396, 20.028], [3.971, 2.603, 23.608], [0.7, 0.39, 17.914], [3.976, 6.483, 22.135], [9.223, 0.119, 21.847], [4.109, 3.891, 19.659], [3.97, 5.046, 23.666], [0.121, 5.121, 16.369], [2.216, 2.643, 21.655], [0.476, 5.043, 23.67], [9.218, 7.897, 21.655], [5.725, 0.12, 21.843], [5.907, 4.056, 17.781], [2.388, 6.828, 17.872], [9.54, 7.519, 17.744], [2.323, 2.745, 19.602], [7.361, 9.232, 19.396], [0.949, 0.257, 15.936], [5.725, 9.148, 23.233], [5.718, 2.646, 21.652], [3.941, 5.306, 18.276], [7.471, 5.048, 23.67], [9.029, 2.666, 19.341], [3.993, 9.232, 19.892], [0.466, 2.601, 23.611], [9.22, 3.898, 23.245], [5.699, 8.045, 19.482], [5.724, 5.367, 21.851], [3.988, 1.429, 20.071], [7.472, 6.486, 22.14], [3.871, 6.674, 19.995], [5.371, 9.332, 17.698], [2.226, 9.145, 23.233], [0.476, 6.48, 22.138], [7.249, 0.074, 17.704], [6.216, 4.286, 14.919], [2.232, 7.892, 21.648], [7.465, 2.604, 23.613], [3.98, 7.854, 23.606], [9.224, 5.371, 21.858], [2.267, 8.121, 19.547], [3.972, 1.234, 22.133], [0.464, 5.776, 18.176], [0.449, 6.913, 19.942], [5.528, 1.376, 18.018], [7.509, 6.761, 19.915], [0.481, 7.851, 23.605], [8.682, 3.379, 15.29], [2.224, 5.365, 21.848], [9.223, 9.149, 23.238], [9.374, 4.64, 18.685], [3.375, 4.286, 16.568], [0.474, 10.292, 23.664], [7.376, 5.399, 18.392], [3.98, 0.144, 18.446], [3.304, 1.978, 15.111], [2.221, 0.117, 21.844], [0.472, 1.233, 22.138], [2.222, 3.896, 23.241], [10.448, 2.397, 17.496], [5.725, 7.895, 21.648], [7.556, 8.814, 16.393], [1.151, 3.289, 14.961], [6.725, 2.693, 16.158], [1.523, 7.2, 15.139], [10.229, 3.441, 16.101], [6.591, 6.606, 13.446], [1.33, 4.49, 13.043], [4.953, 5.681, 14.431], [5.603, 6.532, 18.159], [6.561, 0.656, 15.79], [2.876, 8.092, 16.149], [4.588, 7.332, 15.488], [7.986, 5.083, 14.172], [1.804, 4.488, 18.856], [0.635, 9.456, 19.611], [5.673, 9.338, 15.234], [2.243, 0.561, 14.802], [3.471, 9.82, 15.118], [10.292, 5.658, 13.624], [7.399, 3.947, 19.85], [0.437, 1.747, 19.889]]}, "structure_after_r2SCAN": {"cell_angstrom": [10.5, 10.5, 29.0], "elements": "O O O O O O Si O O O O Si O Si O O O O O O Si Si O O O Si O O Si Si O O Si O O O Si Si O O O Si O Si O Si O O O O O Si Si Si O O Si Si O Si O Si O Si O O O Si O O O Si O O O Hf O O O Hf Hf Hf O O O Hf Hf O O O O O O O O O O O Hf O O Hf O Hf O Hf O O Hf Hf O O Hf O O Hf Hf Hf O O O O O Hf Hf Hf O O O O O O Hf O O O Hf Hf O O Hf Hf O O O O Sc O Ge O Sc Sc O O Sc O Sc O O Sc Ge O O O O", "tags": "100011010110110101000100011010111101001101001011100110001101101100100010121122221211212212122221111112212112212121122112222121111212211211122212111111111111111111111", "positions_angstrom": [[4.967, 4.582, 11.762], [0.661, 9.747, 8.305], [6.392, 0.08, 6.041], [7.056, 6.276, 7.93], [9.378, 1.447, 12.016], [6.573, 4.375, 9.758], [3.548, 4.322, 8.552], [1.432, 0.829, 12.995], [1.014, 5.761, 5.682], [4.665, 7.17, 11.735], [7.776, 6.316, 16.108], [2.032, 4.522, 5.981], [7.644, 4.544, 12.232], [7.549, 9.054, 9.801], [0.21, 8.219, 6.187], [8.705, 2.141, 9.596], [8.786, 9.761, 7.03], [3.679, 5.493, 9.655], [6.623, 9.384, 8.455], [3.448, 2.837, 9.2], [7.683, 5.137, 8.861], [6.068, 7.893, 12.275], [4.848, 4.446, 7.583], [6.923, 8.059, 6.105], [3.56, 4.6, 5.33], [9.759, 6.896, 9.427], [2.334, 1.754, 17.704], [0.083, 6.417, 8.094], [1.632, 10.081, 9.58], [8.781, 2.547, 8.055], [8.962, 8.32, 9.358], [3.048, 4.648, 13.727], [0.15, 7.294, 13.974], [5.832, 9.244, 13.078], [0.452, 0.403, 5.927], [0.852, 0.648, 10.491], [10.4, 6.648, 6.484], [6.131, 1.59, 6.608], [0.923, 3.077, 11.698], [0.346, 6.778, 10.576], [1.228, 3.154, 5.532], [2.682, 3.71, 15.015], [7.602, 1.926, 7.167], [0.953, 1.858, 6.494], [2.437, 6.217, 11.748], [5.069, 4.354, 5.976], [8.697, 5.8, 9.894], [6.875, 8.052, 10.874], [6.774, 2.295, 11.377], [2.431, 1.623, 7.103], [10.278, 2.245, 7.548], [0.518, 1.518, 11.832], [8.136, 1.466, 10.951], [3.51, 1.493, 8.295], [5.62, 2.829, 5.656], [5.017, 1.381, 7.761], [8.463, 7.795, 16.038], [6.502, 3.93, 11.331], [8.871, 6.285, 5.997], [4.006, 5.808, 11.193], [2.045, 8.74, 10.437], [7.275, 6.494, 6.339], [9.312, 7.925, 14.652], [1.462, 7.57, 11.374], [2.263, 4.556, 7.593], [8.531, 4.134, 7.923], [7.78, 10.438, 10.58], [10.399, 9.663, 6.86], [6.222, 5.468, 5.584], [3.064, 0.186, 9.104], [0.759, 8.154, 12.698], [7.186, 9.444, 6.92], [9.146, 10.51, 17.83], [3.844, 10.578, 23.309], [2.264, 9.66, 17.498], [9.179, 8.796, 19.219], [9.08, 2.932, 21.307], [7.34, 8.138, 23.263], [7.346, 10.581, 23.311], [5.591, 4.179, 22.891], [5.705, 2.982, 19.16], [7.343, 1.521, 21.786], [7.789, 2.387, 17.371], [7.343, 1.652, 19.679], [3.842, 2.885, 23.258], [0.575, 0.615, 17.608], [3.846, 6.765, 21.785], [9.093, 0.401, 21.497], [3.975, 4.147, 19.324], [3.841, 5.328, 23.317], [-0.056, 5.298, 16.059], [2.086, 2.925, 21.306], [0.346, 5.325, 23.321], [9.088, 8.179, 21.306], [5.595, 0.402, 21.494], [5.776, 4.31, 17.469], [2.276, 7.074, 17.571], [9.438, 7.763, 17.406], [2.193, 3.003, 19.258], [7.229, 9.494, 19.081], [0.84, 0.466, 15.634], [5.596, 9.43, 22.883], [5.589, 2.929, 21.303], [3.83, 5.567, 17.962], [7.341, 5.33, 23.321], [8.912, 2.928, 19.018], [3.87, 9.504, 19.551], [0.336, 2.883, 23.262], [9.09, 4.18, 22.896], [5.57, 8.312, 19.142], [5.595, 5.65, 21.501], [3.867, 1.693, 19.715], [7.343, 6.768, 21.791], [3.753, 6.945, 19.657], [5.244, 9.57, 17.364], [2.097, 9.427, 22.884], [0.347, 6.762, 21.789], [7.15, 0.319, 17.403], [6.097, 4.459, 14.674], [2.102, 8.174, 21.299], [7.336, 2.887, 23.264], [3.85, 8.136, 23.257], [9.095, 5.653, 21.509], [2.14, 8.385, 19.218], [3.843, 1.516, 21.784], [0.347, 6.028, 17.824], [0.317, 7.168, 19.595], [5.401, 1.639, 17.654], [7.407, 7.037, 19.569], [0.352, 8.133, 23.256], [8.564, 3.53, 14.993], [2.095, 5.647, 21.499], [9.094, 9.432, 22.889], [9.268, 4.886, 18.382], [3.246, 4.55, 16.257], [0.344, 10.574, 23.314], [7.257, 5.638, 18.084], [3.855, 0.405, 18.097], [3.224, 2.184, 14.912], [2.091, 0.399, 21.495], [0.342, 1.515, 21.788], [2.092, 4.179, 22.891], [10.325, 2.608, 17.199], [5.596, 8.178, 21.299], [7.43, 9.019, 16.114], [1.044, 3.466, 14.675], [6.569, 2.868, 15.862], [1.364, 7.316, 14.999], [10.101, 3.617, 15.792], [6.567, 6.772, 13.353], [1.186, 4.622, 12.774], [4.838, 5.845, 14.205], [5.495, 6.782, 17.845], [6.462, 0.849, 15.486], [2.761, 8.298, 15.872], [4.454, 7.511, 15.226], [7.909, 5.272, 13.998], [1.67, 4.736, 18.514], [0.506, 9.708, 19.294], [5.57, 9.535, 15.004], [2.186, 0.767, 14.572], [3.399, 10.024, 14.876], [10.189, 5.834, 13.383], [7.27, 4.205, 19.53], [0.316, 1.997, 19.57]]}, "run_times": ["melt and quench of 2 cells with the learned potential PET-MAD, 64 runs (165 atoms): 1,991 to 5,880 s each on 4 vCPUs (AMD EPYC, Intel Xeon).", "r²SCAN relaxation, 128 runs (165 atoms): 129 to 1,307 s each on 16 vCPUs (AMD EPYC, Intel Xeon).", "HSE06 single point, 4 runs (165 atoms): 437 to 1,139 s each on 16 vCPUs (AMD EPYC, Intel Xeon)."]}